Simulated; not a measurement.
{"formula": "Sr2PtIrO6", "space_group": "C2/m", "property": "core-level shift in X-ray photoemission", "of": {"line": "Pt 4f", "reference": "platinum, in space group 225"}, "method": {"name": "r²SCAN without spin–orbit coupling, with a core electron taken out of one atom in a supercell of 60 atoms, and the valence electrons relaxed (ΔSCF). Our own script subtracts the reference crystal's result", "program": "VASP 6.6.1, with our DFT code and pydefect 0.10.1 for a charged supercell's images", "known_error": "Our only tests on magnets were ten lines of Fe, Co, Ni, NiO, Co₃Sn₂S₂, CuBi₂O₄ and VN (to which r²SCAN gives moments), of which divalent Cu's lay 1.5 eV below the measured one, and the others from 0.7 below to 0.4 above, while in ionic oxides without moments most lines were about 1 eV too high."}, "notes": ["The hole leaves the supercell charged. The screening part includes a correction of +0.08 eV for its periodic images, with the electrons' permittivity of 9.7 to 47.1 that our DFT code gives in PBEsol+U.", "Counted from the valence band's top, as the known error's measurements of such crystals are too, a shift tells as much of that top as of the atom's charge. Counted from the Fermi level, as most spectra are, the line would lie higher by up to that top's real distance from the conduction band. The top is r²SCAN's, whose error differs between kinds of state, so a small shift between two crystals with unlike tops may be the functional's.", "A positive shift is a higher binding energy than the reference's. The initial-state part is from the level's depth in the ground state, and the screening part is positive where the hole is screened less well than in the reference. Satellites, vibrations and surfaces are left out.", "The level's depth is from the crystal's own cell, and the screening part from two runs of the supercell with the same settings, with the hole and without. There the hole's atom is a species of its own, and the others may have softer PAW files.", "The reference was calculated at its measured structure.", "The remaining notes are on the crystal's structure and ground state.", "The ground state's two gaps alone don't show whether spin–orbit coupling has inverted the bands.", "With spin–orbit coupling a gap in r²SCAN is usually too narrow, unless the bands are inverted, so it needn't be nearer the real one than the gap without.", "The magnetic orders were compared without spin–orbit coupling, which is strong on Ir, and can change which is lowest.", "r²SCAN can choose the wrong magnetic order, or give one to a crystal that really has none."], "caution": "The crystal's structure or ground state is in some doubt; see the notes after the results.", "values": {"binding_energy_from_the_valence_band_top_eV": 71.96, "binding_energy_shift_eV": 0.89, "initial_state_part_eV": -0.01, "screening_part_eV": 0.9, "counted_from": "the valence band's top", "reference_counted_from": "the Fermi level"}, "structure": {"cell": {"a": 10.709, "b": 5.384, "c": 4.956, "beta": 108.01}, "sites": [["Sr", "4i", 0.2282, 0, 0.713], ["Pt", "2a", 0, 0, 0], ["Ir", "2d", 0, 0.5, 0.5], ["O", "4i", 0.3302, 0, 0.2305], ["O", "8j", 0.0747, 0.2473, 0.3046]], "relaxed_in": "r²SCAN", "starting_structure": "a calculated one from the Alexandria database"}, "ground_state": {"method": "r²SCAN", "program": "our DFT code", "energy_above_hull_meV_per_atom": 35, "magnetic_order": "antiferromagnetic"}, "notes_on_the_results": {"notes": ["The spins were started in the crystal's antiferromagnetic order. The reference, platinum, is calculated with no moments allowed, so any shift includes what the moments themselves do.", "The remaining notes are on the crystal's structure and ground state.", "Without a U, the gap in r²SCAN of a compound with moments on an open d shell can be several times too narrow."]}, "run_times": {"this_property": ["Our DFT code, PBEsol+U DFPT permittivity and Born charges with their ground state (20 atoms, 120 k-points, 676-point k-mesh for the density and further k-points of its own for the field's response, spin-polarised): 8.1 min on 32 vCPUs (Intel Xeon).", "pydefect, image-charge correction: 2 s on 4 vCPUs (AMD EPYC).", "Its runs, timed or not, include those on its reference."]}}